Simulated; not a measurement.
{"formula": "Li2ThSb2", "space_group": "P-3m1", "property": "spin–orbit splittings at the band edges", "method": {"name": "r²SCAN with spin–orbit coupling", "program": "dft", "known_error": "In our tests on 11 semiconductors with no atom heavier than tellurium, r²SCAN's split-off energies were typically 5% under the measured ones (in Carrier and Wei, arXiv:cond-mat/0403409), while its gaps are usually too narrow, and its spin splittings have had only one test against measurement (Sakano et al., arXiv:1205.3005)."}, "notes": ["The bands, and so the gap, were made self-consistent with spin–orbit coupling, with no atom moved.", "The crystal has an inversion, which with time reversal keeps every level twofold, so no band's spins are split.", "The remaining notes are on the crystal's structure and ground state.", "Without spin–orbit coupling, a narrow gap in r²SCAN+rVV10 of a compound of Sb, Te, Hg or Tl can be too wide as well as too narrow.", "With spin–orbit coupling a gap in r²SCAN+rVV10 is usually too narrow, so it needn't be nearer the real one than the gap without."], "structure": {"cell": {"a": 4.556, "c": 7.446}, "sites": [["Li", "2d", "1/3", "2/3", 0.376], ["Th", "1a", 0, 0, 0], ["Sb", "2d", "1/3", "2/3", 0.7588]], "relaxed_in": "r²SCAN+rVV10", "starting_structure": "a calculated one from the Alexandria database"}, "values": {"r²SCAN_gap_without_the_coupling_eV": 0.84, "r²SCAN_gap_with_the_coupling_eV": 0.65, "valence_top_at": "Γ", "conduction_bottom_at": "L", "valence_split_off_energy_eV": 0.53, "valence_spin_splitting_meV": 0, "valence_spin_splitting_coefficient_α_eV_Å": 0, "conduction_spin_splitting_meV": 0, "conduction_spin_splitting_coefficient_α_eV_Å": 0}, "ground_state": {"method": "r²SCAN+rVV10", "program": "dft", "energy_above_hull_meV_per_atom": 10, "magnetic_order": "none"}, "notes_on_the_results": {"notes": ["Without the coupling, the valence edge at Γ has three levels within 165 meV. With it, the second pair of levels there lies 130 meV lower than the first, and the third 615 meV lower. That fits one threefold level which the crystal field has split, with a split-off energy of 532 meV, though the levels' orbitals weren't examined.", "Without the coupling, the conduction edge isn't a threefold level that lies clear of the other bands, so it gets no split-off energy."]}, "run_times": {"this_property": ["r²SCAN single point, 2 runs (5 atoms): 6 s (75 k-points) and 10 s (320 k-points) on 4 vCPUs (Intel Xeon).", "r²SCAN single point with band energies, 4 runs (5 atoms, 240 k-points): from 9 s (bands at 12 k-points) to 13 s (bands at 118 k-points) on 4 vCPUs (Intel Xeon), summing to 41 s.", "r²SCAN+SOC single point with band energies (5 atoms, 144 k-points, with a search for the band edges over many further k-points): 9 s on 16 vCPUs (Intel Xeon).", "Together these used 6.2 vCPU-minutes."]}}